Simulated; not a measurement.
{"formula": "Y2Sc5Zr", "space_group": "Pbam", "property": "electric field gradients and quadrupole couplings", "method": {"name": "r²SCAN", "program": "dft", "known_error": "In our tests on 74 crystals, none a known magnet or with a U, 83 quadrupole couplings lay typically 10% from the measured ones, but small ones can be far off, and in four salts with nearly degenerate d orbitals Fe's Mössbauer splittings were mostly 1.6 to 3 times too large."}, "notes": ["The gradients are for atoms at rest. Vzz is the tensor's principal value of largest size. A coupling is the size of eQVzz/h, for the isotope's tabulated quadrupole moment Q (Stone, IAEA, INDC(NDS)-0833, 2021). A site's number counts its element's sites in the structure's order.", "The gradients are those of the magnetic state, whose order, uneven filling of the orbitals or slight distortion can give a site a gradient or an asymmetry that the structure's symmetry forbids. Where it makes a site's atoms differ, the largest is given. An NQR line leaves out the hyperfine field of that order, which would split it."], "caution": "Some of these results are doubtful; see the notes after them.", "values": {"sites": {"Y": {"Vzz_1e21_V_per_m2": 1.18, "asymmetry": 0.14}, "Sc1": {"Vzz_1e21_V_per_m2": -2.49, "asymmetry": 0.15, "Vzz_axis": "at 18° to its shortest bond (to Zr)", "isotope": "45Sc", "quadrupole_coupling_size_MHz": 13.3, "highest_NQR_line_MHz": 2.83}, "Sc2": {"Vzz_1e21_V_per_m2": -1.67, "asymmetry": 0.58, "Vzz_axis": "along c", "isotope": "45Sc", "quadrupole_coupling_size_MHz": 8.91, "highest_NQR_line_MHz": 1.84}, "Sc3": {"Vzz_1e21_V_per_m2": -1.42, "asymmetry": 0.21, "Vzz_axis": "at 28° to its shortest bond (to Zr)", "isotope": "45Sc", "quadrupole_coupling_size_MHz": 7.54, "highest_NQR_line_MHz": 1.61}, "Zr": {"Vzz_1e21_V_per_m2": -3.51, "asymmetry": 0.11, "isotope": "91Zr", "quadrupole_coupling_size_MHz": 14.9, "highest_NQR_line_MHz": 4.47}}}, "structure": {"cell": {"a": 6.701, "b": 13.369, "c": 4.763}, "sites": [["Y", "4g", 0.2471, 0.3782, 0], ["Sc", "2b", 0, 0, 0.5], ["Sc", "4g", 0.2416, 0.6224, 0], ["Sc", "4h", 0.0019, 0.255, 0.5], ["Zr", "2d", 0, 0.5, 0.5]], "relaxed_in": "r²SCAN", "starting_structure": "a calculated one from the Alexandria database"}, "ground_state": {"method": "r²SCAN", "program": "dft", "energy_above_hull_meV_per_atom": 111, "magnetic_order": "antiferromagnetic", "kind_of_order_is_decided_in_this_method": false}, "notes_on_the_results": {"notes": ["At Y and Zr, a coarser mesh of k-points may change the gradient by up to a quarter, or by 0.04 × 10²¹ V/m² where it is small.", "The remaining notes are on the crystal's structure and ground state.", "The magnetic order is undecided, since the lowest states are too close to rank with confidence. DFT often gives a metal weak moments that the real one lacks, so this one's may not be real."]}, "run_times": {"this_property": ["r²SCAN single point with electric field gradients, 2 runs (16 atoms, spin-polarised): 4.3 min (216 k-points) and 7.9 min (440 k-points) on 16 vCPUs (Intel Xeon)."]}}